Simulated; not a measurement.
{"formula": "UAu2Si2", "space_group": "I4/mmm", "property": "Bader charges", "method": {"name": "r²SCAN, with Bader's analysis of the density", "program": "our DFT code", "known_error": "In our tests on over 100 crystals, our DFT code's and VASP's mean charges of an element differed by 0.01 e in the median, and by about 0.3 e at most, in perchlorates, where our DFT code's match a calculation with all the electrons."}, "notes": ["A Bader charge is not an oxidation state: in a salt it's usually smaller, and in an alloy it also counts how the atoms share the space.", "Our own script averages the atoms' charges, and gives any maximum of the density on a bond between two like atoms of a non-metal or metalloid to those atoms.", "Electrons between the atoms, as in an electride, count as an atom's unless the density has a maximum there.", "The values leave out spin–orbit coupling.", "The remaining notes are on the crystal's structure and ground state.", "A partly filled 5f shell has several states in r²SCAN, and a calculation can end in one that is up to 0.1 eV per atom above the lowest, with another gap and another ranking of the magnetic orders. In our tests, r²SCAN's volumes for metals with moments on uranium ran from 4% too small to 7% too large.", "DFT can miss strong correlation in the 5f bands of uranium, so the real states at the Fermi level may be quite different.", "r²SCAN can give a metal moments that are too large, or that the real one lacks, and can choose the wrong order."], "caution": "The crystal's structure or ground state is in some doubt; see the notes after the results.", "structure": {"cell": {"a": 4.242, "c": 10.406}, "sites": [["U", "2a", 0, 0, 0], ["Au", "4d", 0, 0.5, 0.25], ["Si", "4e", 0, 0, 0.3886]], "relaxed_in": "r²SCAN", "starting_structure": "a calculated one from the Materials Project"}, "values": {"mean_charges_e": {"U": 1.61, "Au": -0.84, "Si": 0.03}, "mean_basin_volumes_Å3": {"U": 21.5, "Au": 20.8, "Si": 15.3}}, "ground_state": {"method": "r²SCAN", "program": "our DFT code", "energy_above_hull_meV_per_atom": 0, "magnetic_order": "antiferromagnetic"}, "notes_on_the_results": {"notes": ["The remaining notes are on the crystal's structure and ground state.", "The ground state's moments on uranium are the spins alone, without the orbital moments that spin–orbit coupling brings. The real moments on uranium, and their order, may be quite different, and in many such metals they vanish."]}, "run_times": {"this_property": ["Our DFT code, r²SCAN single point with Bader charges (10 atoms, 486 k-points, spin-polarised): 23 s on 16 vCPUs (AMD EPYC)."]}}